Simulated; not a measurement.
{"formula": "CaGeO3", "space_group": "Pnma", "property": "point defect", "of": {"defect": "interstitial Ge"}, "method": {"name": "r²SCAN supercell at one k-point, searched from several starting structures in PBEsol, relaxed in VASP, given its energies by single points in our DFT code, corrected for its size, and set against HSE06's band edges", "program": "VASP 6.6.1 for the supercells' structures, with our DFT code for their energies, our DFT code for the band edges and the permittivity, and pydefect 0.10.1 for the correction", "known_error": "This sort of defect wasn't checked systematically, but donors' levels deeper than 0.1 eV were 0.4 eV from measured ones on average, and anion vacancies' 0.6 eV; formation energies were 0.5 eV off for Schottky and Frenkel pairs, nearly all in halides, and a like calculation of neutral oxygen vacancies was 0.8 eV off. All those tests but the oxygen vacancies' had VASP's energies for the supercells, and not our DFT code's. The cells weren't relaxed again in our DFT code, which would usually change the energies only slightly. A capture's relaxation and emission peak are more sensitive to that."}, "notes": ["Charges from +4 to 0 were calculated, in a supercell of 80 atoms whose images lie 10.5 Å apart. There, at one mean-value k-point, away from Γ, VASP relaxed 19 defect structures with PBEsol, and then, with r²SCAN, the best at each charge that the defect held. A relaxation stops, often at its first step in the second functional, once it is predicted to gain under 4 meV more in the first or 8 meV in the second, and that gain is counted. One that runs out of steps may have up to 50 meV left. The size correction (after Kumagai and Oba) uses a static permittivity of 17.1 to 19.0 by axis.", "The remaining notes are on the crystal's structure and ground state.", "A real form can lie above another if it is made at high pressure or temperature. DFT can also misrank two forms, as r²SCAN puts rutile above anatase, and hcp Co above bcc.", "The gap in r²SCAN is typically 20 to 30% too narrow, by our tests."], "caution": "Some of these results are doubtful; see the notes after them.", "structure": {"cell": {"a": 5.285, "b": 7.449, "c": 5.261}, "sites": [["Ca", "4c", 0.035, 0.25, 0.493], ["Ge", "4a", 0, 0, 0], ["O", "4c", 0.4882, 0.25, 0.5676], ["O", "8d", 0.2145, 0.5351, 0.7136]], "relaxed_in": "r²SCAN", "starting_structure": "a calculated one from the Materials Project"}, "values": {"host_band_gap_eV": 3.88, "stable_charges": [4, 2, 0], "further_charges_may_be_stable": true, "transition_levels": [{"charges": "+4/+2", "above_valence_band_eV": 2.41, "below_conduction_band_eV": 1.47}, {"charges": "+2/0", "above_valence_band_eV": 3.58, "below_conduction_band_eV": 0.31}], "formation_energy_with_fermi_level_at_valence_band_top_eV": {"+4": -4.15, "+3": -1.58, "+2": 0.67, "0": 7.83}, "formation_energy_with_fermi_level_in_mid_gap_eV": 3.62, "growth_for_these_energies": {"favours_the_defect": "most", "chemical_potentials_from_elements_at_0_K_eV": {"Ge": 0.0}, "in_equilibrium_with": ["the phases into which the crystal would decompose, in its place", "elemental Ge"]}, "opposite_growth": {"chemical_potentials_from_elements_at_0_K_eV": {"Ge": -3.44}, "in_equilibrium_with": ["the phases into which the crystal would decompose, in its place", "O₂ gas at 1000 K and 1 bar", "solid CaGe₂O₅ from the Materials Project", "solid Ca₂GeO₄ from the Materials Project"], "adds_to_formation_energy_eV": 3.44}, "capture_of_a_carrier": {"charge_before": 2, "captures": "hole", "zero_phonon_line_eV": 2.25, "relaxation_energy_eV": 1.23, "mean_phonon_energy_meV": 62, "huang_rhys_factor": 19.9, "classical_barrier_to_nonradiative_capture_eV": 0.22, "emission_peak_if_radiative_eV": 1.03, "emission_width_at_300_K_eV": 0.71}}, "ground_state": {"method": "r²SCAN", "program": "our DFT code", "energy_above_hull_meV_per_atom": 65, "magnetic_order": "none"}, "notes_on_the_results": {"notes": ["Aligned by the mean electrostatic potential, HSE06's valence-band top lies 0.83 eV below r²SCAN's, and its conduction-band bottom 0.21 eV above r²SCAN's, whose gap is 2.85 eV with the supercell's settings. Unless it is said below, a deep level stays put while those edges move, so its depth changes by that edge's shift.", "The formation energies and levels are from single points in our DFT code with r²SCAN, at the same k-point, on the structures that VASP relaxed: the perfect cell's and the defect's at charges of +4, +3, +2, +1 and 0. The elements' energies are our DFT code's too, as the chemical potentials are. The structures, the spins, the orbitals that decide which states count and the relaxation that follows a capture are VASP's. So are r²SCAN's own gap and band edges above, and the energy by which the perfect crystal traps a carrier, which therefore compares only roughly with the energies here.", "The level (+4/+2) takes more than one electron at once (negative U), and there the charge +3 lies 0.16 eV higher. The level (+2/0) is where those two charges cross, but the charge +1 may be stable between them, since its electron might trap itself in so polar a crystal, and no distortion that would trap it was calculated. The charge of 0 may not be stable at all, since the state at a charge of +1 may lie lower.", "At a charge of +2, it has 3 O at 1.90 to 1.99 Å, and one Ca atom has moved 1.1 Å away from it. At a charge of +4, it has 6 O at 1.82 to 2.03 Å, and one Ca atom has moved 1.0 Å away from it. At a charge of 0, it has 3 O at 1.98 to 2.01 Å and 1 Ge at 2.16 Å, and one Ca atom has moved 0.9 Å away from it.", "These energies put the crystal 56 meV per atom above its competing phases of other formulas, so it is taken as level with them, which narrows the chemical potentials' range or fixes them.", "At a charge of +2 the defect can capture a hole from the valence-band top, which frees 2.25 eV. The atoms then move, by 3.0 amu^½ Å in mass-weighted distance, and give 1.23 eV to phonons, so the emission peaks at 1.03 eV. Of that relaxation, 0.42 eV is the correction for the cell's size, mostly for the ions' polarisation beyond it. The motion and its forces are only those within the cell. By the forces that set off that motion, the phonons' mean energy is 62 meV, and so the Huang–Rhys factor is 20. That makes the band 0.65 eV wide at half its height in the cold, and 0.71 eV at 300 K. The two states' parabolas cross 0.22 eV up, which is the classical barrier to capture without light. Any error in HSE06's gap passes into these energies. This capture is at the level (+3/+2), 2.25 eV above the valence-band top and 1.63 eV below the conduction-band bottom. That isn't among the levels above, since the state at a charge of +3 misses being stable by 0.16 eV where it comes nearest. In that state, with one unpaired electron and 43% of the atoms' spin on one Ge, it has 3 O at 1.85 Å, and one Ca atom has moved 1.1 Å away from it. Stiff modes rule the phonons' mean energy, so the Huang–Rhys factor is a lower bound. The hole is taken from its band's edge, though by this method it first traps itself in this crystal, by 0.39 eV, which would lower the zero-phonon line by as much. In our tests in GaN, this method's emission peaks were 0.15 to 0.9 eV too low.", "No run was made at a negative charge, since the search stops where PBEsol shows no level of the defect's own for more electrons, so such a state isn't ruled out.", "These further numbers aren't settled. By r²SCAN's own states, at +4, +3, +2, +1 and 0, (+2/+1) lies 0.30 eV inside the conduction band.", "O₂ is taken as no richer than at 1000 K and 1 bar, and all else is at 0 K. With the Fermi level less than 1.04 eV above the valence-band top its energy is below zero, so it would form until it had pushed the Fermi level back. No growth is in equilibrium with so unstable a crystal. Its own atoms' chemical potentials are on average 0.06 eV higher than those that are used, and one element's may be many times that, which would shift the formation energies, but not the levels.", "The size correction reaches 2.3 eV, so the energy at a charge of +4 and +3 is less sure. Each charge's spin was chosen at a k-point that splits degenerate levels, and in PBEsol unless another came close there, so a higher one may be the true one. Only its likeliest places were calculated, so a lower one may have been missed. Only the nearest neighbours are listed, so longer bonds may be left out. HSE06 often makes so wide a gap too narrow, by a few tenths of an eV or, in the widest, by over 2 eV, so levels may lie further from one edge or both than is given, and one just inside the true gap may be missed. The edges' error also passes into the formation energies of charged states, and of those with a shallow or localised carrier.", "The remaining notes are on the crystal's structure and ground state.", "The crystal lies 65 meV per atom above another structure of this formula, one from the Materials Project in space group I4_1/a."]}, "run_times": {"this_property": ["Our DFT code, r²SCAN single point, 7 runs: from 9 s (20 atoms, 54 k-points) to 40 s (81 atoms, 1 k-point, spin-polarised, charged cell) on 4 vCPUs, summing to 2.7 min.", "Our DFT code, HSE06 single point (20 atoms, 54 k-points): 46 s on 16 vCPUs (AMD EPYC).", "Our DFT code, r²SCAN single point with band energies (20 atoms, 96 k-points, bands at 4 k-points): 15 s on 4 vCPUs (AMD EPYC).", "Our DFT code, r²SCAN DFPT Γ-point phonons, permittivity and Born charges with their ground state (20 atoms, 72 k-points, further k-points of its own for the field's response): 61 s on 16 vCPUs (AMD EPYC).", "pydefect, finite-size charge corrections, 20 runs: 2 to 3 s each on 4 vCPUs, summing to 43 s.", "Its runs, timed or not, include those on the perfect crystal, and any on an element, but not those behind its hull of competing phases."]}}